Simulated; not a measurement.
{"formula": "Li2TcBr6", "space_group": "R-3", "property": "refractive index and optical absorption", "method": {"name": "r²SCAN+rVV10 by independent particles, moved to HSE06's gap, without excitons, local fields, phonons or spin–orbit coupling", "program": "dft", "known_error": "We have no test on magnets, and in our tests on 54 other crystals with direct gaps over 1.2 eV, it missed the refractive index measured below the gap by 3% on average."}, "notes": ["In a magnet one shift for all transitions is crude, and those within an ion's own shell, which colour many such crystals, are missing. Local fields would lower the index and the absorption most for light polarised perpendicular to its layers. In our tests on four layered semiconductors, that index less the one within the layers was 0.2 to 0.6 too high, so a large birefringence may be half the real one, and a small one many times too small or of the wrong sign.", "The onsets share the error of HSE06's gap. In our one test on a magnet of a 4d or 5d metal HSE06's gap was about 2 eV wider than the measured one, and in 44 magnetic insulators of 3d metals it missed by 0.7 eV on average.", "The remaining notes are on the crystal's structure and ground state.", "Without a U, the gap in r²SCAN+rVV10 of a compound with moments on an open d shell can be several times too narrow.", "r²SCAN+rVV10 can choose the wrong magnetic order, or give one to a crystal that really has none."], "caution": "Some of these results are doubtful; see the notes after them.", "structure": {"cell": {"a": 6.546, "c": 18.326}, "sites": [["Li", "6c", 0, 0, 0.3319], ["Tc", "3a", 0, 0, 0], ["Br", "18f", 0.0038, 0.3155, 0.0801]], "relaxed_in": "r²SCAN+rVV10", "starting_structure": "a calculated one, made by putting other elements into a structure from the Materials Project or the Crystallography Open Database and relaxing it with the learned potential PET-OMat"}, "values": {"refractive_index_at_long_wavelengths": 2.17, "electronic_permittivity": 4.69, "refractive_index_at_589_nm": 2.34, "refractive_index_at_589_nm_by_polarisation": {"across c": 2.34, "along c": 2.32}, "birefringence_at_long_wavelengths": 0.023, "birefringence_at_589_nm": 0.027, "abbe_number": 6.6, "onset_of_direct_absorption_at_1_per_μm_eV": 2.8, "onset_above_band_gap_eV": 0.07, "onset_of_direct_absorption_at_10_per_μm_eV": 2.96, "direct_absorption_at_589_nm_per_μm": 0, "efficiency_of_an_ideal_solar_cell_0.5_μm_thick_by_direct_absorption_percent": 7.0}, "ground_state": {"method": "r²SCAN+rVV10", "program": "dft", "energy_above_hull_meV_per_atom": 0, "magnetic_order": "antiferromagnetic"}, "notes_on_the_results": {"notes": ["Every transition is moved up by 0.91 eV, which makes the least direct gap 2.77 eV, as in HSE06. The band gap in HSE06 is 2.73 eV, and without phonons nothing is absorbed between the two.", "The transition across r²SCAN+rVV10's least direct gap is weak: its Kane energy 2|p|²/m is 0.09 eV, as a mean over polarisations (0.13 across c and 0.00 along c). The first transition at that point whose mean Kane energy is 1 eV or more lies 2.06 eV higher.", "The polarisations' onsets lie close together: their spread, from where one reaches 1 per μm to where all do, is 0.08 eV.", "Up to 10 eV, the mean ε₂, smoothed by 0.1 eV, has peaks of 3.5 at 3.2 eV, 4.7 at 4.6 eV, 3.8 at 6.0 eV and 2.8 at 6.8 eV.", "Sunlight (AM1.5G) offers 3.7 mA/cm² above the band gap of 2.73 eV, of which a film 500 nm thick on a mirror, with no reflection at its front, absorbs 3.2. With only the radiative loss of a perfect absorber with that gap, a film's efficiency would be 7.0%.", "The order of its spins splits polarisations that the given structure makes alike, so the spread of the onsets is unsure, and the birefringence may owe something to that order."]}, "run_times": {"this_property": ["HSE06 single point with band energies (18 atoms, 18 k-points, bands at 8 k-points, spin-polarised): 62 s on 16 vCPUs (Intel Xeon).", "r²SCAN+rVV10 single point with independent-particle optics (18 atoms, 100 k-points, 156 bands, k·p interpolation between the k-points, spin-polarised): 75 s on 16 vCPUs (AMD EPYC).", "r²SCAN+rVV10 single point with independent-particle optics (18 atoms, 100 k-points, 1 k-point for the optics, 42 empty bands, spin-polarised): 35 s on 16 vCPUs (AMD EPYC).", "Together these used 46 vCPU-minutes."]}}